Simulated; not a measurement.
{"formula": "Mg2Ru5B4", "space_group": "Pbam", "property": "electron–phonon coupling and superconductivity", "method": {"name": "Harmonic phonons and their coupling to the electrons by linear response in PBEsol, without spin–orbit coupling, and then the isotropic Eliashberg equations, with an assumed μ* of 0.13, the conventional value (arXiv:cond-mat/9604124), which we take at the phonons' root mean square energy", "program": "dft", "known_error": "In our tests on 33 superconductors, which were without spin–orbit coupling, it missed the measured transition temperatures by a factor of about two on average, and 19 values of λ that are inferred from experiment by a factor of 1.4."}, "notes": ["The mesh of phonons stands for a supercell 12 Å wide. The electrons' smearing of 0.4 eV, with which the phonons were calculated, can hide a weak charge-density wave. For the sums over the Fermi surface, the phonons and their coupling were interpolated onto a much denser mesh.", "The anisotropic transition temperature is from equations that let the gap vary over the Fermi surface, and follow the density of states away from the Fermi level.", "A transition temperature of zero means that none was found down to 0.1 K.", "It's in PBEsol since the DFT code's linear response in r²SCAN, as we've set it up, could have outlasted the time that we give a run."], "caution": "Some of these results are doubtful; see the notes after them.", "values": {"electron_phonon_coupling_lambda": 0.29, "lambda_by_the_element_that_moves": {"Mg": 0.04, "Ru": 0.2, "B": 0.05}, "three_lowest_branches_share_of_lambda_percent": 17, "most_strongly_coupled_share_of_the_zone_that_gives_half_of_lambda_percent": 38, "superconducting_temperature_K": 0.0, "superconducting_temperature_at_other_mu_star_K": {"0.10": 0, "0.16": 0}, "superconducting_temperature_anisotropic_K": 0.25, "sommerfeld_coefficient_with_phonon_enhancement_mJ_per_K2_per_mol_of_formula_units": 13, "states_of_both_spins_at_fermi_level_per_eV_per_atom": 0.4, "plasma_energy_eV": 3.2, "root_mean_square_fermi_speed_1e6_m_per_s": 0.33, "coupling_weighted_logarithmic_mean_phonon_energy_meV": 23, "coupling_weighted_root_mean_square_phonon_energy_meV": 33, "lambda_times_mean_square_phonon_energy_meV2": 310, "phonon_energy_below_which_half_of_lambda_lies_meV": 22, "highest_phonon_energy_meV": 89}, "structure": {"cell": {"a": 8.358, "b": 9.993, "c": 2.947}, "sites": [["Mg", "4g", 0.1472, 0.1849, 0], ["Ru", "2b", 0, 0, 0.5], ["Ru", "4h", 0.1056, 0.7376, 0.5], ["Ru", "4h", 0.1554, 0.4521, 0.5], ["B", "4g", 0.0399, 0.5892, 0], ["B", "4g", 0.148, 0.8974, 0]], "relaxed_in": "r²SCAN", "starting_structure": "a measured one from the Crystallography Open Database"}, "ground_state": {"method": "r²SCAN", "program": "dft", "energy_above_hull_meV_per_atom": 0, "magnetic_order": "none"}, "notes_on_the_results": {"notes": ["The values aren't for the structure given, but for the one to which it relaxes again in PBEsol, where its volume is 1.0% smaller.", "With an eighth of the points on the mesh for the Fermi surface, λ comes out within 1%. The full mesh's density of states is within 3% of the converged one. The phonons' own mesh wasn't refined. At q = (0, 0, 0.5), q = (0, 0.5, 0), q = (0, 0.5, 0.5), q = (0.5, 0, 0), q = (0.5, 0, 0.5) and q = (0.5, 0.5, 0) in the reciprocal axes of the cell that is given, where a distortion would double the primitive cell, the phonons are merely interpolated, so an instability there could be missed.", "A run warned that the anisotropic equations gave gaps of both signs. An assumed μ* can then stand for too little repulsion, so their transition temperature may be too high."]}, "run_times": {"this_property": ["PBEsol single point (22 atoms, 40 k-points): 14 s on 4 vCPUs (Intel Xeon).", "PBEsol single point (22 atoms, 390 k-points): 11 s on 16 vCPUs (Intel Xeon).", "PBEsol relaxation (22 atoms, 162 k-points, 6 steps): 13 s on 16 vCPUs (Intel Xeon).", "PBEsol DFPT electron–phonon coupling with its ground state, Boltzmann resistivity and Eliashberg equations (22 atoms, 162 k-points, 6-point q-mesh, 3,072-point fine k- and q-mesh): 11 h on 60 vCPUs (Intel Xeon).", "Together these used 656 vCPU-hours."]}}